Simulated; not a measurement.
{"property": "core-level binding energies and their shifts (XPS)", "surface": "α-cristobalite SiO₂(101) with 4.9 single silanols per nm²", "species": "What this step leaves on the surface.", "step": "Co-reactant's ligand exchange, on α-cristobalite SiO₂(101) with 4.9 single silanols per nm²: first SiH₂I₂ binds at O–H and loses I as HI; and in this step H₂O replaces the grafted group's I with OH, releasing HI", "equation": "O–SiH₂I* + H₂O → O–SiH₂(OH)* + HI", "notation": "A star marks what is bound to the surface. The atoms before a grafted atom count the surface's hydrogens that its ligands have taken, and it may be bonded to more.", "molecules": ["SiH₂I₂, diiodosilane", "H₂O, water", "HI, hydrogen iodide"], "structure_from": "r²SCAN+rVV10 in our DFT code relaxed it, after a search with a learned potential. In that functional the step's energy is -0.46 eV, where a negative one is downhill. That doesn't show that the step occurs, and the product may have lower forms.", "series": ["Core levels after a step on several surfaces: first SiH₂I₂ binds at X–H and loses I as HI; and in this step H₂O replaces the grafted group's I with OH, releasing HI, changing the surface", "Core levels after a step on α-cristobalite SiO₂(101) with 4.9 single silanols per nm²: first SiH₂L₂ binds at O–H and loses L as HL; and in this step H₂O replaces the grafted group's L with OH, releasing HL, changing the ligand L", "Core levels after a step on α-cristobalite SiO₂(101) with 4.9 single silanols per nm²: first a precursor of Si binds at O–H and loses I as HI; and in this step H₂O replaces the grafted group's I with OH, releasing HI, changing the rest of the precursor", "Core levels after a step on α-cristobalite SiO₂(101) with 4.9 single silanols per nm²: first SiH₂I₂ binds at O–H and loses I as HI; and in this step H₂O replaces the grafted group's L with OH, releasing HL, changing which ligand L reacts", "Core levels after a step on α-cristobalite SiO₂(101) with 4.9 single silanols per nm²: first SiH₂I₂ binds at O–H and loses I as HI; and in this step HY replaces the grafted group's I with Y, releasing HI, changing the molecule HY"], "slab": "The slab was cut from the bulk crystal, with two sheets of tetrahedra. Its lowest layers are held at the bulk's places, and their cut bonds are capped with H. Its top was annealed with the learned potential PET-MAD-S 1.6, and r²SCAN+rVV10 then chose among several forms. Here its cell has 65 O, 33 Si and 18 H in all, on 1.63 nm², which makes 0.61 of the added species per nm².", "definition": "A binding energy is the energy that takes one electron out of that atom's core shell, with the other electrons relaxed and the nuclei held, as in the main line of an X-ray photoelectron spectrum (XPS). It counts from the clean face's vacuum level, with the substrate's own lines held where they are on the clean face, as spectra are aligned in practice. A measured spectrum counts from the sample's Fermi level, and so lies several eV lower, so it's the distances between the lines here, the substrate's included, that compare with one. A shift is this line less the other, so that a positive one is a higher binding energy. Its initial-state part is the change in the depth of the shell's Kohn–Sham level without a hole, and its final-state part is the rest, which is negative where the hole is better screened. Satellites, multiplets and vibrations are left out.", "method": "Plane-wave PAW DFT in VASP 6.6.1, in r²SCAN, HSE06 and PBEsol, all on that one structure, with a cutoff of 450 eV, real-space projectors, Gaussian smearing of 0.05 eV, the Γ point, and the Coulomb kernel cut off across the vacuum. The PAW files are O, Si_GW and H. Each energy is the difference of two self-consistent total energies, with and without the hole (ΔSCF). The hole is spherical and has no spin, and the rest of the core is frozen. The runs have no spin. The electron leaves the slab. Our own classical correction turns the thin slab, with a hole in every cell, into a thick solid with one hole. It treats the hole as a charge in a layered dielectric (after Komsa and Pasquarello, Phys. Rev. Lett. 110, 095505, 2013), whose permittivity is the slab's own answer to a field in r²SCAN. With a hole the bands' fillings are held, with few or no empty bands, so VASP's warnings of too few bands and of their order are expected. The energy is minimised until a step gains under 3 meV, or for at most 16 steps (twice, if those still gain over 30), in PBEsol from the ground state's orbitals, and then in each other functional from the last one's. That aims at the state which grows out of the ground state, though where the hole pulls an empty level down, electrons can drift into it. Charges are Bader's, from critic2, and count the hole's own. They're only a rough guide to a shift, since a hole makes its atom's basin swell, and the border between two atoms of one element moves easily. So a species' gain of Bader electrons overstates what the hole draws from the slab, most of all where its atom is bonded to the surface. A bond here is a distance within about 0.4 Å of the sum of two covalent radii. For H that is 0.3 Å, so a line's fragment may be named without an H that bridges to the surface.", "scale": "The calculation gives only differences, so each functional is made to match one measured line of each element, which no shift depends on: Si 2p3/2 at 107.1 eV in SiH4 gas (our estimate from the 107.3 eV that Ozaki et al., 2016 give for Si 2p, which we take for the doublet's centre); O 1s at 539.9 eV in H2O gas (as given by Ozaki et al., 2016).", "known_errors": "Our lab check was on OH, water and small molecules on oxides, half of them on TiO₂. r²SCAN missed 14 measured shifts between two lines of one element in one sample by 0.30 eV on average, or 11% of their mean size (HSE06 by 0.31 eV and PBEsol by 0.29 eV), and by 1.1 at most, and had the right sign in 14 of the 14 of 0.2 eV or more. It missed 4 distances between lines of unlike elements by 0.34 eV on average, or 0.16% (HSE06 by 0.26 eV and PBEsol by 0.53 eV), and by 0.5 at most. That met our own marks. It had no case like this one, with such a species on this sort of substrate, so these values' errors may be larger. On the molecules by which we chose the PAW files, r²SCAN's shifts differed on average from those of all-electron PySCF, whose whole core relaxes, by 0.18 eV for Si (7%; 6 molecules; 0.11 eV in the final-state part alone) and 0.03 eV for O (2%; 8 molecules; 0.05 eV in the final-state part alone). In tests on a few insulators and semiconductors, a line moved by 0.03 eV on average and 0.16 at most with the holes twice as far apart, at the same coverage (21 holes, in PBEsol); by 0.03 eV on average and 0.10 at most with a thicker slab (9 holes, in PBEsol); by 0.01 eV on average and 0.08 at most with a finer k-mesh (15 holes, in PBEsol); by 0.03 eV on average and 0.13 at most with a cutoff of 600 eV and exact projectors (9 holes, in r²SCAN). Between our thin slabs of one compound, the distance of the substrate's own lines from each other varies by up to about 0.4 eV (0.7 in SrTiO₃). No shift of a surface species from a free molecule was checked against measurements, and such a one also has the error of the face's vacuum level. The lines are for this coverage, and include the field of the species in the other cells. In three PBEsol tests outside metals, a quarter of the coverage moved a line by 0.14 to 0.37 eV, or 14 to 27% of the species' change to the vacuum level. A line also depends on its structure: bonds 0.02 Å shorter moved one molecule's Hf 4f by 0.22 eV.", "substrate": {"about": "Its own lines are of a hole on one atom near the clean slab's middle, which is only 4 Å under its outermost atoms, moved by their initial-state shifts to the mean of that element's atoms there.", "binding_energy_eV": {"Si 2p3/2": {"r²SCAN": 108.64, "HSE06": 108.69, "PBEsol": 108.4}, "O 1s": {"r²SCAN": 537.97, "HSE06": 537.95, "PBEsol": 537.94}}, "electronic_permittivity_in_the_slab's_middle_in_r²SCAN": 2.2, "change_of_the_vacuum_level_from_the_clean_face's_in_r²SCAN_eV": -0.08}, "lines": [{"line": "Si 2p3/2", "atom": "Si1", "which_is": "Si in H3OSi, bonded to 2 H and O, and to O of the surface", "atoms_like_it_with_itself": 1, "bond_lengths_ang": {"H": [1.47, 1.48], "O": [1.64], "surface O": [1.62]}, "height_over_the_clean_face's_outermost_heavy_atom_ang": 1.5, "binding_energy_eV": {"r²SCAN": 107.83, "HSE06": 107.87, "PBEsol": 107.7}, "shifts": [{"from": "the substrate's own line", "eV": {"r²SCAN": -0.81, "HSE06": -0.82, "PBEsol": -0.7}, "initial-state_part_in_r²SCAN_eV": -1.01, "final-state_part_in_r²SCAN_eV": 0.2}, {"from": "free SiH2I2's Si bonded to 2 H and 2 I", "eV": {"r²SCAN": -0.19, "HSE06": -0.2, "PBEsol": -0.27}, "initial-state_part_in_r²SCAN_eV": -0.63, "final-state_part_in_r²SCAN_eV": 0.44}], "in_r²SCAN": {"bader_charge_without_and_with_the_hole_e": [2.94, 2.62], "species'_gain_of_bader_electrons_with_the_hole": 0.23, "correction_for_the_hole's_images_already_included_eV": 2.21}}, {"line": "O 1s", "atom": "O2", "which_is": "O in H3OSi, bonded to H and Si", "atoms_like_it_with_itself": 1, "bond_lengths_ang": {"H": [0.97], "Si": [1.64]}, "hydrogen_bonds": ["accepted from O, 1.81 Å from the H", "donated to O, 1.97 Å from the H"], "height_over_the_clean_face's_outermost_heavy_atom_ang": 1.1, "binding_energy_eV": {"r²SCAN": 538.41, "HSE06": 538.39, "PBEsol": 538.4}, "shifts": [{"from": "the substrate's own line", "eV": {"r²SCAN": 0.44, "HSE06": 0.44, "PBEsol": 0.46}, "initial-state_part_in_r²SCAN_eV": -0.01, "final-state_part_in_r²SCAN_eV": 0.45}, {"from": "free H2O's O bonded to 2 H", "eV": {"r²SCAN": -1.49, "HSE06": -1.51, "PBEsol": -1.5}, "initial-state_part_in_r²SCAN_eV": 0.58, "final-state_part_in_r²SCAN_eV": -2.07}], "in_r²SCAN": {"bader_charge_without_and_with_the_hole_e": [-1.48, -0.88], "species'_gain_of_bader_electrons_with_the_hole": 0.14, "correction_for_the_hole's_images_already_included_eV": 2.17}}, {"line": "O 1s", "atom": "O3", "which_is": "surface O bonded to Si, and to Si of the species", "atoms_like_it_with_itself": 1, "bond_lengths_ang": {"Si": [1.6], "species Si": [1.62]}, "height_over_the_clean_face's_outermost_heavy_atom_ang": 0.1, "binding_energy_eV": {"r²SCAN": 537.98, "HSE06": 537.93, "PBEsol": 537.97}, "shifts": [{"from": "the substrate's own line", "eV": {"r²SCAN": 0.0, "HSE06": -0.02, "PBEsol": 0.03}, "initial-state_part_in_r²SCAN_eV": -0.14, "final-state_part_in_r²SCAN_eV": 0.14}], "in_r²SCAN": {"bader_charge_without_and_with_the_hole_e": [-1.63, -0.91], "correction_for_the_hole's_images_already_included_eV": 2.09}}], "agreement_of_the_functionals": {"shifts_whose_sign_they_agree_on": 4, "shifts_whose_sign_they_disagree_on": 0, "other_shifts_within_0.1_eV_of_zero_in_one_or_more": 1, "their_mean_span": "0.06 eV, or 10% of the shifts' mean size"}, "clean_face's_top_atoms'_binding_energies_in_r²SCAN_eV": ["O bonded to H and Si, 0.3 Å deep: 538.52", "Si bonded to 4 O, 1.4 Å deep: 108.74", "O bonded to 2 Si, 1.3 Å deep: 538.13", "Si bonded to 4 O, 1.8 Å deep: 108.64", "O bonded to 2 Si, 1.9 Å deep: 538.04", "Si bonded to 4 O, 2.3 Å deep: 108.73", "O bonded to 2 Si, 2.9 Å deep: 537.98", "Si bonded to 4 O, 2.9 Å deep: 108.63"], "structure": {"about": "In Å, with z along the outward normal. The atoms with lines are numbered, and the rest of the species and the slab's nearest atoms follow.", "cell_ang": [[12.857, 0.0, 0.0], [-2.052, 12.692, 0.0], [0.0, 0.0, 21.0]], "atoms": ["Si1 0.00 0.00 0.00", "O2 -1.17 -1.11 -0.35", "O3 0.54 0.71 -1.35", "H 1.15 -0.66 0.65", "H -0.66 1.00 0.86", "H -0.82 -1.89 -0.81", "Si 0.64 1.35 -2.82", "H -2.55 -0.26 -1.14", "O 0.58 -2.93 -1.71", "H 1.47 -2.83 -1.35", "O 1.87 2.38 -2.79", "O -0.74 2.13 -3.18", "O 0.83 0.19 -3.94", "O -3.10 0.28 -1.75", "O -2.40 -1.75 -3.31", "Si 0.47 -3.54 -3.23", "O -1.06 -3.93 -3.52", "O 3.00 -1.01 -3.21"]}, "run_times": ["the ground state of a slab in VASP, in PBEsol and then r²SCAN and then HSE06, with its answer to a field (116 atoms): 1,294 s on 16 vCPUs (AMD EPYC).", "a core hole of a slab in VASP, in PBEsol and then r²SCAN and then HSE06, 3 runs (116 atoms): 590 to 1,106 s each on 16 vCPUs (AMD EPYC, Intel Xeon)."]}